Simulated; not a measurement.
{"formula": "K4MgCl6", "space_group": "R-3c", "property": "band gap", "method": {"name": "HSE06, without phonons or spin–orbit coupling, but for the values that name the coupling", "program": "dft"}, "notes": ["HSE06's band edges were sought on its k-mesh, at points where the ground state's bands lie at or near their edges, and where its own levels pointed to a narrower gap. So a place that symmetry doesn't fix is usually taken from those bands, and is only rough.", "Coordinates of k are in the reciprocal axes of the conventional cell."], "values": {"band_gap_eV": 6.49, "gap_type": "indirect", "valence_top_at": "near k = (0.06, 0.56, 0.33)", "conduction_bottom_at": "Γ", "least_direct_gap_eV": 6.52, "least_direct_gap_at": "Γ", "band_gap_with_spin_orbit_eV": 6.49}, "structure": {"cell": {"a": 11.839, "c": 14.731}, "sites": [["K", "6a", 0, 0, 0.25], ["K", "18e", 0.3735, 0, 0.25], ["Mg", "6b", 0, 0, 0], ["Cl", "36f", 0.0293, 0.187, 0.4009]], "relaxed_in": "r²SCAN+rVV10", "starting_structure": "a calculated one from the Alexandria database"}, "ground_state": {"method": "r²SCAN+rVV10", "program": "dft", "energy_above_hull_meV_per_atom": 0, "band_gap_eV": 5.72, "magnetic_order": "none"}, "notes_on_the_results": {"notes": ["Spin–orbit coupling doesn't change the gap in r²SCAN on this structure, and so is taken not to change HSE06's."], "on_the_method": {"known_error": "In our tests on 19 halides to which it gave over 6 eV, HSE06 was 2 eV narrower than the measured gap on average."}}, "run_times": {"this_property": ["HSE06 single point with band energies (22 atoms, 3×3×3 k-mesh, bands at 4 k-points): 42 s on 16 vCPUs (AMD EPYC).", "r²SCAN single point, 2 runs (22 atoms): 17 s (3×3×3 k-mesh) and 44 s (80 k-points) on 4 vCPUs (Intel Xeon).", "r²SCAN single point with band energies, 2 runs (22 atoms, 3×3×3 k-mesh): 7 s (bands at 21 k-points) and 9 s (bands at 28 k-points) on 16 vCPUs (AMD EPYC).", "r²SCAN+SOC single point with band energies (22 atoms, 3×3×3 k-mesh, with a search for the band edges over many further k-points): 20 s on 16 vCPUs (Intel Xeon).", "Together these used 25 vCPU-minutes.", "Of these, the runs added for a study of the band edges with spin–orbit coupling (methods run: r²SCAN, r²SCAN+SOC) used 14 vCPU-minutes.", "A calculation may also rest on runs that weren't added for it."]}}